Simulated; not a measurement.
{"formula": "Ni2InGa5", "space_group": "Immm", "property": "plasma frequency and Fermi velocity", "method": {"name": "r²SCAN", "program": "The DFT code and BoltzTraP2 26.3.1", "known_error": "In our tests on 28 metals, its plasma frequencies missed the measured ones by 13% in the median and were mostly too high, most of all in the magnets Fe and FeSn, at 1.7 and 2.6 times the measured."}, "notes": ["BoltzTraP2 interpolated the bands from 283 irreducible k-points. The sums over the Fermi surface are at 300 K, without spin–orbit coupling. The plasma frequency is Drude's, unscreened. All electrons are taken to have one mean free path λ, which isn't calculated. Correlations that make electrons heavier are left out."], "values": {"plasma_frequency_eV": 5.74, "rms_fermi_velocity_1e5_m_per_s": 7.84, "resistivity_times_mean_free_path_1e-16_ohm_m2": 12.4, "lowest_plasma_frequency_eV": 4.31, "highest_plasma_frequency_eV": 6.57, "resistivity_times_mean_free_path_along_best_axis_1e-16_ohm_m2": 9.66, "resistivity_times_mean_free_path_along_worst_axis_1e-16_ohm_m2": 22.1}, "structure": {"cell": {"a": 3.733, "b": 7.798, "c": 8.638}, "sites": [["Ni", "4i", 0, 0, 0.2269], ["In", "2b", 0, 0.5, 0.5], ["Ga", "2c", 0.5, 0.5, 0], ["Ga", "8l", 0, 0.3134, 0.1592]], "relaxed_in": "r²SCAN", "starting_structure": "a calculated one from the Alexandria database"}, "ground_state": {"method": "r²SCAN", "program": "dft", "energy_above_hull_meV_per_atom": 112, "magnetic_order": "none"}, "notes_on_the_results": {"notes": ["The plasma frequency is 6.57 eV along a, 6.09 along c and 4.31 along b, with a root mean square of 5.74. On their own k-mesh, these sums have 0.32 states per eV and atom at the Fermi level.", "The resistivity times λ is 9.66 × 10⁻¹⁶ Ω m² along a, 10.7 along c and 22.1 along b, with a harmonic mean of 12.4."]}, "run_times": {"this_property": ["r²SCAN single point with band energies (8 atoms, 375 k-points, bands at 114 k-points): 31 s on 4 vCPUs (Intel Xeon).", "r²SCAN single point with band energies, 2 runs (8 atoms, 375 k-points): 18 s (bands at 320 k-points) and 23 s (bands at 283 k-points) on 16 vCPUs (Intel Xeon).", "BoltzTraP2, band interpolation and Boltzmann transport, 2 runs (8 atoms, 6 bands): 13 s (114 irreducible k-points) and 16 s (283 irreducible k-points) on 4 vCPUs (AMD EPYC).", "Together these used 15 vCPU-minutes."]}}